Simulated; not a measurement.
{"formula": "Pd5SnAs", "space_group": "P4/mmm", "property": "Bader charges", "method": {"name": "r²SCAN, with Bader's analysis of the density", "program": "our DFT code", "known_error": "In our tests on over 100 crystals, our DFT code's and VASP's mean charges of an element differed by 0.01 e in the median, and by about 0.3 e at most, in perchlorates, where our DFT code's match a calculation with all the electrons."}, "notes": ["Sites are numbered by element in the order of the structure's list, and are given only where an element's atoms differ by 0.05 e or more.", "A Bader charge is not an oxidation state: in a salt it's usually smaller, and in an alloy it also counts how the atoms share the space.", "Our own script averages the atoms' charges, and gives any maximum of the density on a bond between two like atoms of a non-metal or metalloid to those atoms.", "Electrons between the atoms, as in an electride, count as an atom's unless the density has a maximum there.", "The values leave out spin–orbit coupling."], "structure": {"cell": {"a": 4.026, "c": 7.019}, "sites": [["Pd", "1a", 0, 0, 0], ["Pd", "4i", 0, 0.5, 0.2872], ["Sn", "1c", 0.5, 0.5, 0], ["As", "1b", 0, 0, 0.5]], "relaxed_in": "r²SCAN", "starting_structure": "a calculated one, made by putting other elements into a structure from the Materials Project or the Crystallography Open Database and relaxing it with the learned potential PET-OMat"}, "values": {"mean_charges_e": {"Pd": -0.19, "Sn": 0.82, "As": 0.14}, "charges_of_unlike_sites_e": {"Pd1": -0.31, "Pd2": -0.16}, "mean_basin_volumes_Å3": {"Pd": 16.7, "Sn": 16.0, "As": 14.4}}, "ground_state": {"method": "r²SCAN", "program": "our DFT code", "energy_above_hull_meV_per_atom": 0, "magnetic_order": "none"}, "repeats": [{"of": "Bader's analysis", "report": ["The program critic2 divided VASP's r²SCAN density of our DFT code's structure among the atoms by Bader's method.", "Bader charges, in e, as each element's mean: Pd −0.20, Sn +0.82 and As +0.18.", "Where an element's atoms differ, their charges by site are: Pd1 −0.31 and Pd2 −0.17."]}], "run_times": {"this_property": ["Our DFT code, r²SCAN single point with Bader charges (7 atoms, 720 k-points): 20 s on 4 vCPUs (AMD EPYC)."]}}